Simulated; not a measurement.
{"formula": "Ba2CrTaO6", "space_group": "Fm-3m", "property": "Bader charges", "method": {"name": "r²SCAN+U (U = 1 eV on Cr), with Bader's analysis of the density", "program": "our DFT code", "known_error": "In our tests on over 100 crystals, our DFT code's and VASP's mean charges of an element differed by 0.01 e in the median, and by about 0.3 e at most, in perchlorates, where our DFT code's match a calculation with all the electrons."}, "notes": ["A Bader charge is not an oxidation state: in a salt it's usually smaller, and in an alloy it also counts how the atoms share the space.", "Our own script averages the atoms' charges, and gives any maximum of the density on a bond between two like atoms of a non-metal or metalloid to those atoms.", "The values leave out spin–orbit coupling.", "The remaining notes are on the crystal's structure and ground state.", "In our tests on oxides, the gap in r²SCAN with a U missed measured ones by 0.5 eV on average, and was about as often too wide as too narrow.", "r²SCAN+U can choose the wrong magnetic order, or give one to a crystal that really has none."], "caution": "The crystal's structure or ground state is in some doubt; see the notes after the results.", "structure": {"cell": {"a": 8.061}, "sites": [["Ba", "8c", 0.25, 0.25, 0.25], ["Cr", "4a", 0, 0, 0], ["Ta", "4b", 0.5, 0.5, 0.5], ["O", "24e", 0.2519, 0, 0]], "relaxed_in": "r²SCAN+U (U = 1 eV on Cr)", "starting_structure": "a calculated one from the Alexandria database"}, "values": {"mean_charges_e": {"Ba": 1.58, "Cr": 1.9, "Ta": 2.94, "O": -1.33}, "mean_basin_volumes_Å3": {"Ba": 20.5, "Cr": 7.8, "Ta": 8.9, "O": 12.2}}, "ground_state": {"method": "r²SCAN+U", "program": "our DFT code", "energy_above_hull_meV_per_atom": 0, "magnetic_order": "antiferromagnetic"}, "notes_on_the_results": {"notes": ["The remaining notes are on the crystal's structure and ground state.", "In rougher runs, whose k-points may differ, another magnetic order has nearly the lowest one's energy, and a gap in r²SCAN+U that is about 0.5 eV wider."]}, "run_times": {"this_property": ["Our DFT code, r²SCAN+U single point with Bader charges (20 atoms, 216 k-points, spin-polarised): 25 s on 16 vCPUs (AMD EPYC)."]}}